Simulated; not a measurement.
{"formula": "La7Pt2Ag2", "space_group": "Imm2", "property": "a calculation that gave no result", "of": {"calculation": "the analysis of the Fermi level"}, "method": {"name": "the analysis of the Fermi level, for the crystal as relaxed in r²SCAN", "program": "dft"}, "notes": ["The remaining notes are on the crystal's structure and ground state.", "r²SCAN can give a metal moments that are too large, or that the real one lacks, and can choose the wrong order."], "caution": "The crystal's structure or ground state is in some doubt; see the notes after the results.", "structure": {"cell": {"a": 4.01, "b": 16.472, "c": 10.3}, "sites": [["La", "2a", 0, 0, 0], ["La", "4d", 0, 0.1232, 0.3922], ["La", "4d", 0, 0.3083, 0.597], ["La", "4d", 0, 0.3668, 0.249], ["Pt", "4d", 0, 0.2394, 0.8954], ["Ag", "2a", 0, 0, 0.6446], ["Ag", "2b", 0, 0.5, 0.7401]], "relaxed_in": "r²SCAN", "starting_structure": "a calculated one from the Alexandria database"}, "ground_state": {"method": "r²SCAN", "program": "dft", "energy_above_hull_meV_per_atom": 48, "magnetic_order": "antiferromagnetic"}, "notes_on_the_results": {"notes": ["The DFT code has no result, since this run didn't finish.", "The remaining notes are on the crystal's structure and ground state.", "In its magnetic order, a distortion strains the crystal by up to 0.8% and shifts atoms by up to 0.04 Å, which is averaged out in the structure that is given."]}, "run_times": {"this_calculation": ["r²SCAN single point with density of states, with its SCF unconverged (22 atoms, 9×9×9 k-mesh, 17×17×17 k-mesh for the density of states, spin-polarised): 3.8 h on 32 vCPUs (AMD EPYC).", "r²SCAN single point with density of states, out of memory (22 atoms, 9×9×9 k-mesh, 17×17×17 k-mesh for the density of states, spin-polarised): 6 s on 32 vCPUs (AMD EPYC).", "r²SCAN single point with density of states, out of memory (22 atoms, 14×14×14 k-mesh, 17×17×17 k-mesh for the density of states, spin-polarised): 47 s on 16 vCPUs (AMD EPYC).", "r²SCAN single point with density of states, 2 runs (22 atoms, 9×9×9 k-mesh, 17×17×17 k-mesh for the density of states, spin-polarised): 4.3 to 4.9 h each on 32 vCPUs (AMD EPYC).", "Together these used 417 vCPU-hours."]}}